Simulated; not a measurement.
{"formula": "NaBa4Pu3O12", "space_group": "C2/m", "property": "orbital make-up of the electronic states", "method": {"name": "r²SCAN+U (U = 1 eV on Pu), with Löwdin's projections of the states", "program": "dft", "known_error": "We haven't tested it with a U on an f shell, and without a U another choice of orbitals often changes a share by 10 to 60% of itself, and typically moves a centre by 0.1 eV, or by 0.3 for an early metal's d and 0.7 for a metal's p."}, "notes": ["The DFT code projects the states on free atoms' orbitals, made orthogonal by Löwdin's method, and our own script averages over energy, so counts and shares are approximate.", "A shell's centre is the mean energy of the middle 80% of its filled states, over all its element's atoms, and its marks are the means around their 10% and 90% points. Its count includes its share of the bonds, so a formally empty shell has one too.", "What a shell has below the lowest energy that is counted, as in the 2s bands of N, O and F, is left out, so its count can be short.", "Energies are from the valence-band top, and states are counted down to −12 eV, or −17 for Ba 5p. A shell may have gaps between its marks, so its centre is a mean and needn't be a level. Weight in a distant band can pull a mark far out, and the centre too.", "The U lowers the filled states of the shell that it acts on and raises the empty ones, so these figures depend on its size.", "In reality the 5f states of Pu are much changed by spin–orbit coupling and by correlation, which are left out, so their figures are only a rough guide.", "The shares of the highest filled and the lowest empty state are means over any states that are degenerate with them. Those within 0.3 eV can differ, since a flatter band nearby can outweigh that state.", "The rest of the states lies in shells that aren't named, such as most elements' outer s, or in no orbital, as between the atoms. Most metals' empty p shells aren't projected on, so their neighbours' counts and shares take in part of that weight.", "The empty d shell of Ba is projected on for the shares, and not for the counts.", "The d shells of Ba and Pu are wide enough to take in part of the neighbours' states, so their weight in the filled states can be too high.", "These states are calculated without spin–orbit coupling, which would split Ba 5p.", "The remaining notes are on the crystal's structure and ground state.", "r²SCAN+U can choose the wrong magnetic order, or give one to a crystal that really has none."], "caution": "The crystal's structure or ground state is in some doubt; see the notes after the results.", "values": {"filled_shells": {"Ba 5p": {"electrons_per_atom": 5.9, "centre_eV": -12.02, "lower_mark_eV": -12.3, "upper_mark_eV": -11.3}, "Pu 6d": {"electrons_per_atom": 1.6, "centre_eV": -3.75, "lower_mark_eV": -4.4, "upper_mark_eV": -2.7}, "Pu 5f": {"electrons_per_atom": 4.8, "centre_eV": -1.84, "lower_mark_eV": -3.4, "upper_mark_eV": -0.5}, "O 2p": {"electrons_per_atom": 4.8, "centre_eV": -2.83, "lower_mark_eV": -4.1, "upper_mark_eV": -1.5}}, "shares_within_0.3_eV_of_the_valence_band_top_percent": {"Pu 5f": 59, "O 2p": 34, "Ba 5d": 3, "the rest": 3}, "shares_within_0.3_eV_of_the_conduction_band_bottom_percent": {"Pu 5f": 85, "O 2p": 11, "Ba 5d": 2, "the rest": 2}, "shares_of_the_highest_filled_state_percent": {"Pu 5f": 53, "O 2p": 43, "the rest": 4}, "shares_of_the_lowest_empty_state_percent": {"Pu 5f": 88, "O 2p": 7, "Ba 5d": 3, "the rest": 2}, "other_spins_edge_below_the_valence_band_top_eV": 0.25, "other_spins_edge_above_the_conduction_band_bottom_eV": 0.07, "top_and_bottom_have_opposite_spins": false}, "structure": {"cell": {"a": 8.677, "b": 12.351, "c": 7.516, "beta": 125.08}, "sites": [["Na", "2a", 0, 0, 0], ["Ba", "2c", 0, 0, 0.5], ["Ba", "2d", 0, 0.5, 0.5], ["Ba", "4e", 0.25, 0.25, 0], ["Pu", "2b", 0, 0.5, 0], ["Pu", "4f", 0.25, 0.25, 0.5], ["O", "4h", 0, 0.2165, 0.5], ["O", "4i", 0.244, 0, 0.9401], ["O", "8j", 0.0826, 0.373, 0.2455], ["O", "8j", 0.1666, 0.1379, 0.2712]], "relaxed_in": "r²SCAN+U (U = 1 eV on Pu)", "starting_structure": "a calculated one from the Alexandria database"}, "ground_state": {"method": "r²SCAN+U", "program": "dft", "energy_above_hull_meV_per_atom": 0, "magnetic_order": "ferrimagnetic", "kind_of_order_is_decided_in_this_method": false}, "notes_on_the_results": {"notes": ["The highest energy at which Ba 5p holds most of the states is −11.74 eV, and the next band begins 7.05 eV above that.", "The remaining notes are on the crystal's structure and ground state.", "The crystal's relaxation moved far from the starting structure.", "The crystal's relaxation began in space group Im-3m with 20 atoms in the primitive cell, and didn't keep that symmetry.", "The ground state's moments on plutonium are the spins alone, without the orbital moments that spin–orbit coupling brings. The real moments on plutonium, and their order, may be quite different, or they may vanish.", "The magnetic order is undecided, since most of the net moment is that of Pu spins, alone or in chains or layers, on which the other spins' couplings largely cancel, and no order was obtained that differs only in that these alternate.", "The pattern of the opposed spins is in doubt, since the order that was lowest in rougher runs seems to lack a change of structure by which the ground state gained.", "The electrons with a U may settle in several states, and this is the lowest that a search found in this cell. An order of f orbitals can distort a crystal far more here than it really does."]}, "run_times": {"this_property": ["r²SCAN+U single point with density of states, 2 runs (20 atoms, 4×4×4 k-mesh, 9×9×9 k-mesh for the density of states, spin-polarised): 3.0 to 4.0 min each on 16 vCPUs (Intel Xeon).", "Of these, the runs added for the analysis of the shells (methods run: r²SCAN+U) used 64 vCPU-minutes.", "Of these, the runs added for the analysis of the band edges (methods run: r²SCAN+U) used 49 vCPU-minutes.", "A calculation may also rest on runs that weren't added for it."]}}